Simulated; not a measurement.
{"formula": "Nb5W4Rh", "space_group": "P4/mmm", "property": "relaxed structure and formation energy", "method": {"name": "r²SCAN", "program": "our DFT code", "known_error": "On alloys and other crystals with few anions or none in our tests, it missed measured formation enthalpies by 0.05 eV per atom and volumes by 1.5% on average. Its competing phases and elements may have used any of our builds. Put on one zero, their energies agreed within 0.13 meV per atom in nine of ten, but about one magnetic run in fifty ended in another state."}, "notes": ["A learned potential took the relaxation's first steps, and DFT finished it. No distortion of lower symmetry was looked for, except any that an order of spins or orbitals brings, so the crystal may be unstable against one.", "The values with spin–orbit coupling rest on a further run, with no atom moved. All the others leave it out. In our tests on six compounds, our DFT code and VASP differed by 0.01 eV per atom on average in the coupling's effect on the formation energy.", "The hull is built from a list of measured and predicted phases of these elements, in the same method. Most of those were relaxed by a learned potential and then loosely by DFT, which in a few left the potential's cell as it was.", "In our tests the cohesive energies of 22 transition metals missed by 0.4 eV per atom on average, and a compound carries its elements' errors in proportion.", "The states at the Fermi level are averaged over about 0.1 eV.", "A label such as Nb1 counts that element's sites, in the structure's order.", "The formation energy is relative to bcc Nb, bcc W and fcc Rh.", "Our list of phases has no other structure of this formula, so none was compared."], "values": {"formation_energy_eV_per_atom": -0.108, "energy_above_hull_meV_per_atom": 54, "cohesive_energy_eV_per_atom": 7.06, "band_gap_eV": 0.0, "states_at_fermi_level_per_eV_per_atom": 0.57, "unenhanced_sommerfeld_coefficient_mJ_per_K2_per_mol_of_atoms": 1.33, "density_g_per_cm3": 12.96, "volume_Å3_per_atom": 16.7, "magnetic_order": "none", "formation_energy_with_spin_orbit_eV_per_atom": -0.097, "band_gap_with_spin_orbit_eV": 0.0, "states_at_fermi_level_with_spin_orbit_per_eV_per_atom": 0.52, "dimensions_of_bonding": 3, "is_polar": false, "nearest_neighbours_Å": {"Nb–W": 2.76, "Nb–Rh": 2.79}, "neighbours": {"Nb1": "8 W at 2.79 Å and 6 Nb (4 at 3.23 and 2 at 3.24 Å)", "Nb2": "8 W (4 at 2.80 and 4 at 2.81 Å) and 6 Nb (1 at 3.17, 4 at 3.23 and 1 at 3.24 Å)", "Nb3": "4 W at 2.76 Å, 4 Rh at 2.79 Å and 6 Nb (1 at 3.17, 1 at 3.20 and 4 at 3.23 Å)", "W1": "8 Nb (4 at 2.79 and 4 at 2.81 Å) and 6 W (1 at 3.21, 4 at 3.23 and 1 at 3.25 Å)", "W2": "8 Nb (4 at 2.76 and 4 at 2.80 Å), 1 Rh at 3.15 Å and 5 W (4 at 3.23 and 1 at 3.25 Å)", "Rh": "8 Nb at 2.79 Å, 2 W at 3.15 Å and 4 Rh at 3.23 Å"}, "lowest_mixture_of_other_formulas": [{"formula": "Nb3Rh", "space_group": "Pm-3n", "share_of_atoms": 0.4, "formation_energy_eV_per_atom": -0.315, "structure_is_from": "the Materials Project"}, {"formula": "NbW3", "space_group": "Fm-3m", "share_of_atoms": 0.4, "formation_energy_eV_per_atom": -0.062, "structure_is_by_analogy": true}, {"formula": "NbW", "space_group": "Fd-3m", "share_of_atoms": 0.2, "formation_energy_eV_per_atom": -0.058, "structure_is_from": "OQMD"}], "energy_above_that_mixture_meV_per_atom": 54}, "structure": {"cell": {"a": 3.228, "c": 16.021}, "sites": [["Nb", "1a", 0, 0, 0], ["Nb", "2g", 0, 0, 0.2023], ["Nb", "2g", 0, 0, 0.4003], ["W", "2h", 0.5, 0.5, 0.1003], ["W", "2h", 0.5, 0.5, 0.3033], ["Rh", "1d", 0.5, 0.5, 0.5]], "relaxed_in": "r²SCAN", "before_relaxation": {"source": "a calculated one from the Alexandria database", "space_group": "P4/mmm", "cell": {"a": 3.245, "c": 16.139}, "sites": [["Nb", "1a", 0, 0, 0], ["Nb", "2g", 0, 0, 0.202], ["Nb", "2g", 0, 0, 0.3997], ["W", "2h", 0.5, 0.5, 0.1002], ["W", "2h", 0.5, 0.5, 0.3031], ["Rh", "1d", 0.5, 0.5, 0.5]]}}, "notes_on_the_results": {"notes": ["No lower state came from starting with parallel or opposed spins."]}, "run_times": {"relaxation_and_ground_state": ["The learned potential PET-MAD, first guess at the structure, which DFT may not use (10 atoms): 15 s on 4 vCPUs (AMD EPYC).", "Our DFT code, r²SCAN single point, 6 runs (10 atoms): from 7 s (256 k-points, light settings) to 18 s (256 k-points, spin-polarised, light settings) on 4 vCPUs (AMD EPYC), summing to 71 s.", "Our DFT code, r²SCAN single point, 4 runs (20 atoms, 128 k-points, spin-polarised, light settings): 13 to 16 s each on 16 vCPUs (AMD EPYC), summing to 57 s.", "Our DFT code, r²SCAN relaxation, 2 runs (10 atoms): 10 s (512 k-points, 4 steps) and 11 s (256 k-points, 5 steps) on 16 vCPUs (AMD EPYC).", "Our DFT code, r²SCAN single point with band energies (10 atoms, 288 k-points, bands at 145 k-points): 8 s on 16 vCPUs (AMD EPYC).", "Our DFT code, r²SCAN single point with density of states (10 atoms, 162 k-points, 1,296-point k-mesh for the density of states): 16 s on 4 vCPUs (AMD EPYC).", "Our DFT code, r²SCAN+SOC single point with density of states (10 atoms, 162 k-points, 1,296-point k-mesh for the density of states): 29 s on 16 vCPUs (AMD EPYC).", "Together these used 37 vCPU-minutes."]}}